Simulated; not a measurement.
{"formula": "AlTi4Se8", "space_group": "F-43m", "property": "altermagnetism and spin splitting", "method": {"name": "r²SCAN", "program": "dft", "known_error": "Its classing of a given order agreed with a second analysis for all 137 antiferromagnets in our tests, so it is as sure as the calculated order and structure."}, "notes": ["In the calculated order, spins are parallel out to 3.28 Å, and opposed in 2/3 of the Ti–Ti pairs at 4.14 Å. The real crystal's pattern can be another.", "The remaining notes are on the crystal's structure and ground state.", "r²SCAN can give a metal moments that are too large, or that the real one lacks, and can choose the wrong order."], "caution": "The crystal's structure or ground state is in some doubt; see the notes after the results.", "values": {"is_altermagnet": false, "largest_spin_moment_within_a_sphere_μB": 0.57}, "structure": {"cell": {"a": 10.492}, "sites": [["Al", "4a", 0, 0, 0], ["Ti", "16e", 0.3895, 0.3895, 0.3895], ["Se", "16e", 0.1326, 0.1326, 0.1326], ["Se", "16e", 0.6266, 0.6266, 0.6266]], "relaxed_in": "r²SCAN", "starting_structure": "a calculated one, made by putting other elements into a structure from the Materials Project or the Crystallography Open Database and relaxing it with the learned potential PET-OMat"}, "ground_state": {"method": "r²SCAN", "program": "dft", "energy_above_hull_meV_per_atom": 0, "magnetic_order": "antiferromagnetic"}, "notes_on_the_results": {"notes": ["It isn't an altermagnet, since a translation takes one spin's atoms to the other's, which makes the two spins' bands the same at every k-point. None of the orders that were searched is one.", "The remaining notes are on the crystal's structure and ground state.", "The ground state's bands, in r²SCAN, touch or overlap only slightly, and that functional can close a real gap."]}}